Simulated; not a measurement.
{"material": "Ba on AlGaSb₂(001)", "family": "semiconductors under one contact", "design": {"semiconductor": "AlGaSb2", "face": "(001)", "contact": "Ba"}, "name": "Ba on AlGaSb₂(001)", "semiconductor": "AlGaSb2", "semiconductor_face": "(001)", "contact": "Ba", "contact_structure": "bcc", "contact_space_group": "Im-3m", "spin": "none, so any magnetic order is left out", "terminating_element": null, "segregated_element": null, "method": "Periodic cells of alternating semiconductor and contact, each with two interfaces and its own orientation of the contact, which takes the strain. The learned potential PET-MAD chose each cell's endings and arrangement. Our DFT code then relaxed all but the semiconductor's middle in r²SCAN (PAW, 480 eV). A barrier joins r²SCAN's Fermi level to the bulk's HSE06 band edges through the electrostatic potential in that middle, with spin–orbit coupling in the valence edge. It and the interface energy are means of the cell's two interfaces. The interface energy is against the bulk semiconductor and the strained contact, whose strain energy is the learned potential's, at the chemical potentials given, which are in the middle of any range that is left free, and against the pure element for any added atoms. That with no reservoir has each cell at the potentials that favour it least, of those that the two crystals allow with the difference between the two mixed elements held as given. A relaxation has settled once its forces are under 0.12 eV/Å and the next step promises under 0.03 eV, or once they are under 0.35 eV/Å and two steps have gained under 0.03 eV.", "check_against_measurements": {"summary": "The calculated electron barriers were compared with 84 published values, for cleanly laid metals and a few silicides on 16 semiconductors, and their difference between two semiconductors under one contact was 0.42 eV off (root mean square), or 0.38 eV without two partly finished cases. Diamond, SiC, GaN and ZnO were then set aside, as their barriers had been 0.6 to 1.2 eV off in separate checks of changing the contact, and on the other eleven it was 0.30 eV off, against 0.58 eV for predicting none, with barriers that were 0.16 eV too low on average, and nearly 0.4 eV on ZnS, ZnTe and CdTe. The difference between two contacts on one III–V crystal was worse than predicting none, and so was that between two nitrides or other such compounds on Si or Ge. On Ge, counting a later comparison, six of the seven contacts that were calculated under 0.35 eV measure 0.49 to 0.60. The ordered alloys, InAs, GaSb, AlSb, AlP, BP, BAs, BeTe, CdSe, the polar faces of CdS, compound contacts on any of these but Si and Ge, hole barriers, interface energies and the effect of changing the face are unchecked.", "properties": {"electron barrier": {"bar": "missed, with an error in a change of 0.42 eV, against a bar of 0.40 and 1.50 for predicting no change, once two partly finished cases are counted", "least_change_taken_as_resolved": "0.45 eV"}}, "failed": {"a barrier's change between two contacts on one III–V crystal": "an error in a change of 0.22 eV, against a bar of 0.40 and 0.17 for predicting no change", "a barrier's change between two nitrides or other such compounds on Si or Ge": "an error in a change of 0.36 eV, against a bar of 0.40 and 0.26 for predicting no change"}}, "notes": ["every interface is clean and at 0 K; the search lets the outer 3 to 4 Å of each crystal mix, which for a reactive metal can take up most or all of the contact, as that may be only 11 Å thick", "the search is short and can miss the lowest arrangement, and the barriers have no image lowering or band bending", "the k-mesh is shifted to leave out the zone's centre, so states at a band's very edge aren't sampled; a negative barrier means that the Fermi level lies in the band, and its size is rough", "VASP supplied the band edges' small steps from the k-mesh to the true extrema, and the spin–orbit shift", "the two mixed elements' chemical potentials differ as the energies of formation of AlSb and GaSb do, or as nearly as the contact allows", "AlGaSb₂ is an ordered crystal, which stands for the alloy with equal parts", "a parent compound's calculated gap is 0.2 to 0.4 eV too narrow, so this crystal's is probably narrower than the real alloy's"], "caution": "Some of these results are doubtful; see the notes after them.", "electron_barrier_eV": 0.13, "hole_barrier_eV": 0.71, "hse06_band_gap_eV": 0.85, "interface_energy_J_per_m2": -2.55, "interface_energy_with_no_reservoir_J_per_m2": -2.45, "values_are": "means over the cells", "cells_without_a_result": 0, "barrier_standard_error_eV": 0.14, "barrier_standard_error_is": "from the 0.14 eV by which such a contact's cells usually scatter", "chemical_potentials_against_the_elements_eV": {"Al": -0.3, "Ga": -0.23, "Sb": -0.23, "Ba": 0.0}, "cells": [{"contact_face": "(100)", "contact_strains_percent": [-3.8, -3.8], "area_angstrom2": 95.0, "formula": "Al20Ba23Ga20Sb45", "electron_barrier_eV": 0.13, "hole_barrier_eV": 0.71, "interface_energy_J_per_m2": -2.55, "rough_electron_barriers_at_the_semiconductors_upper_and_lower_faces_from_the_field_in_its_middle_eV": [0.04, 0.23], "k_mesh": [4, 4, 1], "largest_force_eV_per_angstrom": 0.094, "relaxation_settled": true, "thickest_mixed_layer_angstrom": 7.4, "contact_atoms": 23, "contact_atoms_over_3.6_angstrom_from_the_semiconductors": 0, "structure_from_the_learned_potential": {"lattice_angstrom": [[4.358, 8.716, 0.0], [-8.716, 4.358, 0.0], [0.59, -3.953, 39.408]], "species": ["Sb", "Sb", "Sb", "Ba", "Ba", "Ba", "Sb", "Sb", "Sb", "Ba", "Al", "Al", "Ba", "Al", "Ba", "Ba", "Al", "Al", "Sb", "Sb", "Sb", "Sb", "Sb", "Ga", "Ga", "Ga", "Ga", "Ga", "Sb", "Sb", "Sb", "Sb", "Sb", "Al", "Al", "Al", "Al", "Al", "Sb", "Sb", "Sb", "Sb", "Sb", "Ga", "Ga", "Ga", "Ga", "Ga", "Sb", "Sb", "Sb", "Sb", "Sb", "Al", "Al", "Al", "Al", "Al", "Sb", "Sb", "Sb", "Sb", "Sb", "Ga", "Ga", "Ga", "Ga", "Ga", "Sb", "Sb", "Sb", "Sb", "Sb", "Al", "Al", "Al", "Al", "Al", "Sb", "Sb", "Sb", "Sb", "Sb", "Ga", "Ga", "Ba", "Ba", "Ba", "Ba", "Ga", "Ga", "Ba", "Ba", "Ga", "Ba", "Ba", "Sb", "Sb", "Sb", "Sb", "Ba", "Ba", "Ba", "Ba", "Ba", "Ba", "Ba", "Ba"], "cartesian_positions_angstrom": [[-2.246, 4.881, -18.352], [-6.526, 7.057, -18.189], [-0.061, 9.359, -18.197], [-1.793, 5.029, -15.034], [-6.765, 7.162, -14.895], [0.027, 9.214, -14.856], [-3.502, 8.053, -14.565], [1.307, 6.144, -13.748], [-1.207, 1.721, -13.78], [-4.04, 11.306, -13.399], [-2.166, 8.11, -12.318], [-0.637, 5.949, -11.782], [-4.154, 4.608, -11.692], [-0.902, 3.269, -11.638], [-6.224, 8.647, -10.948], [1.971, 8.744, -10.912], [-2.031, 10.029, -10.589], [-2.25, 7.395, -9.878], [0.193, 2.182, -9.46], [-4.308, 10.974, -9.471], [-4.246, 2.223, -9.264], [0.149, 6.433, -9.165], [-4.557, 6.496, -9.027], [-4.364, 4.298, -7.594], [-4.366, 8.846, -7.703], [0.019, 0.001, -7.768], [-0.016, 4.188, -7.699], [0.009, 8.784, -7.677], [-6.537, 4.358, -6.152], [2.179, 4.358, -6.152], [2.179, 8.716, -6.152], [-2.179, 4.358, -6.152], [-2.179, 8.716, -6.152], [-2.179, 10.896, -4.608], [-6.537, 6.537, -4.608], [2.179, 6.537, -4.608], [-2.179, 2.179, -4.608], [-2.179, 6.537, -4.608], [-4.358, 2.179, -3.064], [-4.358, 6.537, -3.064], [-4.358, 10.896, -3.064], [0.0, 2.179, -3.064], [0.0, 6.537, -3.064], [-4.358, 4.358, -1.532], [-4.358, 8.716, -1.532], [0.0, 0.0, -1.532], [0.0, 4.358, -1.532], [0.0, 8.716, -1.532], [-6.537, 4.358, 0.0], [2.179, 4.358, 0.0], [2.179, 8.716, 0.0], [-2.179, 4.358, 0.0], [-2.179, 8.716, 0.0], [-2.179, 10.896, 1.544], [-6.537, 6.537, 1.544], [2.179, 6.537, 1.544], [-2.179, 2.179, 1.544], [-2.179, 6.537, 1.544], [-4.358, 2.179, 3.088], [-4.358, 6.537, 3.088], [-4.358, 10.896, 3.088], [0.0, 2.179, 3.088], [0.0, 6.537, 3.088], [-4.358, 4.358, 4.62], [-4.358, 8.716, 4.62], [0.0, 0.0, 4.62], [0.0, 4.358, 4.62], [0.0, 8.716, 4.62], [-6.537, 4.358, 6.152], [2.179, 4.358, 6.152], [2.179, 8.716, 6.152], [-2.179, 4.358, 6.152], [-2.179, 8.716, 6.152], [-2.228, 10.898, 7.707], [-6.52, 6.53, 7.653], [2.157, 6.553, 7.712], [-2.194, 2.152, 7.647], [-2.107, 6.56, 7.687], [0.022, 2.133, 9.203], [0.021, 6.612, 9.363], [-0.022, 10.828, 9.284], [-4.389, 10.809, 9.394], [-4.361, 6.656, 9.284], [-5.296, 4.373, 10.435], [-7.768, 4.355, 10.522], [-2.1, 4.338, 10.518], [2.08, 4.201, 10.941], [-2.18, 8.788, 10.961], [2.1, 8.713, 11.041], [-4.415, 6.075, 12.537], [-6.518, 4.579, 12.72], [-4.148, 2.722, 14.148], [-1.059, 6.27, 14.071], [1.516, 8.366, 14.28], [-4.416, 10.976, 14.173], [0.216, 2.211, 14.458], [-0.424, 8.671, 16.379], [-2.314, 4.173, 16.566], [-6.964, 6.328, 17.375], [-4.563, 10.562, 17.484], [-5.784, 3.193, 17.776], [-1.515, 0.795, 17.599], [-3.898, 7.33, 16.527], [0.812, 5.301, 17.707], [-4.882, 10.84, 20.889], [-0.4, 8.638, 20.429], [-7.186, 6.37, 20.787], [-2.635, 4.095, 21.121]]}, "structure_relaxed_in_r2scan": {"lattice_angstrom": [[4.358, 8.716, 0.0], [-8.716, 4.358, 0.0], [0.539, -3.918, 39.543]], "species": ["Sb", "Sb", "Sb", "Ba", "Ba", "Ba", "Sb", "Sb", "Sb", "Ba", "Al", "Al", "Ba", "Al", "Ba", "Ba", "Al", "Al", "Sb", "Sb", "Sb", "Sb", "Sb", "Ga", "Ga", "Ga", "Ga", "Ga", "Sb", "Sb", "Sb", "Sb", "Sb", "Al", "Al", "Al", "Al", "Al", "Sb", "Sb", "Sb", "Sb", "Sb", "Ga", "Ga", "Ga", "Ga", "Ga", "Sb", "Sb", "Sb", "Sb", "Sb", "Al", "Al", "Al", "Al", "Al", "Sb", "Sb", "Sb", "Sb", "Sb", "Ga", "Ga", "Ga", "Ga", "Ga", "Sb", "Sb", "Sb", "Sb", "Sb", "Al", "Al", "Al", "Al", "Al", "Sb", "Sb", "Sb", "Sb", "Sb", "Ga", "Ga", "Ba", "Ba", "Ba", "Ba", "Ga", "Ga", "Ba", "Ba", "Ga", "Ba", "Ba", "Sb", "Sb", "Sb", "Sb", "Ba", "Ba", "Ba", "Ba", "Ba", "Ba", "Ba", "Ba"], "cartesian_positions_angstrom": [[-2.188, 4.872, -18.376], [-6.464, 7.065, -18.26], [0.01, 9.338, -18.287], [-1.784, 4.897, -15.047], [-6.64, 7.13, -14.976], [0.156, 9.195, -14.938], [-3.387, 7.988, -14.551], [1.33, 6.088, -13.762], [-0.997, 1.623, -13.797], [-4.007, 11.246, -13.492], [-1.922, 8.358, -12.378], [-0.652, 6.053, -11.807], [-4.257, 4.579, -11.663], [-1.007, 3.327, -11.702], [-6.246, 8.631, -11.013], [1.949, 8.759, -10.992], [-2.084, 10.056, -10.465], [-2.228, 7.404, -9.98], [0.151, 2.226, -9.48], [-4.361, 10.956, -9.393], [-4.249, 2.208, -9.226], [0.15, 6.441, -9.156], [-4.507, 6.541, -9.025], [-4.363, 4.318, -7.609], [-4.363, 8.85, -7.676], [0.012, 0.048, -7.785], [-0.016, 4.198, -7.708], [0.009, 8.756, -7.675], [-6.537, 4.358, -6.152], [2.179, 4.358, -6.152], [2.179, 8.716, -6.152], [-2.179, 4.358, -6.152], [-2.179, 8.716, -6.152], [-2.179, 10.896, -4.608], [-6.537, 6.537, -4.608], [2.179, 6.537, -4.608], [-2.179, 2.179, -4.608], [-2.179, 6.537, -4.608], [-4.358, 2.179, -3.064], [-4.358, 6.537, -3.064], [-4.358, 10.896, -3.064], [0.0, 2.179, -3.064], [0.0, 6.537, -3.064], [-4.358, 4.358, -1.532], [-4.358, 8.716, -1.532], [0.0, 0.0, -1.532], [0.0, 4.358, -1.532], [0.0, 8.716, -1.532], [-6.537, 4.358, 0.0], [2.179, 4.358, 0.0], [2.179, 8.716, 0.0], [-2.179, 4.358, 0.0], [-2.179, 8.716, 0.0], [-2.179, 10.896, 1.544], [-6.537, 6.537, 1.544], [2.179, 6.537, 1.544], [-2.179, 2.179, 1.544], [-2.179, 6.537, 1.544], [-4.358, 2.179, 3.088], [-4.358, 6.537, 3.088], [-4.358, 10.896, 3.088], [0.0, 2.179, 3.088], [0.0, 6.537, 3.088], [-4.358, 4.358, 4.62], [-4.358, 8.716, 4.62], [0.0, 0.0, 4.62], [0.0, 4.358, 4.62], [0.0, 8.716, 4.62], [-6.537, 4.358, 6.152], [2.179, 4.358, 6.152], [2.179, 8.716, 6.152], [-2.179, 4.358, 6.152], [-2.179, 8.716, 6.152], [-2.233, 10.911, 7.714], [-6.532, 6.517, 7.655], [2.145, 6.554, 7.713], [-2.194, 2.158, 7.632], [-2.115, 6.547, 7.682], [0.004, 2.127, 9.161], [0.006, 6.596, 9.335], [-0.013, 10.831, 9.24], [-4.399, 10.83, 9.349], [-4.364, 6.633, 9.244], [-5.351, 4.353, 10.379], [-7.801, 4.374, 10.555], [-2.104, 4.309, 10.549], [2.074, 4.148, 10.942], [-2.192, 8.819, 10.959], [2.084, 8.683, 11.068], [-4.404, 6.042, 12.468], [-6.496, 4.464, 12.72], [-4.122, 2.756, 14.196], [-1.172, 6.333, 14.116], [1.473, 8.429, 14.282], [-4.418, 10.969, 14.294], [0.331, 2.178, 14.478], [-0.36, 8.683, 16.453], [-2.262, 4.174, 16.606], [-6.895, 6.35, 17.452], [-4.544, 10.584, 17.601], [-5.732, 3.185, 17.854], [-1.473, 0.837, 17.704], [-3.802, 7.373, 16.752], [0.818, 5.318, 17.767], [-4.864, 10.854, 21.018], [-0.405, 8.659, 20.594], [-7.16, 6.406, 20.89], [-2.625, 4.143, 21.342]]}}], "notes_on_the_results": {"notes": ["in cell 1 the two interfaces together are rich in the semiconductor's anions, as the search could choose among a face's endings and add atoms; a real contact with fewer to draw on could have another barrier", "in cell 1 none of the contact's atoms is clear of the semiconductor's, so the Fermi level is the reacted layer's, which needn't be a metal", "at electron barriers under 0.15 eV the Fermi level is inside r²SCAN's own conduction band, whose electrons may hold the barrier up", "in its cell the two crystals have mixed, so the interface isn't abrupt: the barrier there is that of the mixed layer found, and not of the contact's own crystal and face, and the interface energy includes the heat of that reaction, as far as this thin cell and short search let it go", "the search could add or remove atoms at the chemical potentials given, as if from a reservoir, and the interface energy includes what that gained; had the two crystals been their only source, with pure elements left over or the alloy's proportions shifted, the same cells would give −2.45 J/m², or less if those elements reacted in turn", "along (001) this ordered alloy is a stack of pure planes, and the search tried only three of each face's four endings, so which parent compound's layer meets the contact, and a surplus of up to a plane, may come from that limit or from only a slight preference"]}, "run_times": ["structure search with the learned potential PET-MAD, 2 runs (108 to 131 atoms): 636 to 677 s each on 16 vCPUs (AMD EPYC).", "r²SCAN relaxation in our DFT code (108 atoms): 181 s on 16 vCPUs (AMD EPYC).", "r²SCAN single point in our DFT code (108 atoms): 827 s on 16 vCPUs (AMD EPYC)."]}